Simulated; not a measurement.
{"formula": "Ba2PdPt4As3", "space_group": "P-4m2", "property": "Bader charges", "method": {"name": "r²SCAN, with Bader's analysis of the density", "program": "our DFT code", "known_error": "In our tests on over 100 crystals, our DFT code's and VASP's mean charges of an element differed by 0.01 e in the median, and by about 0.3 e at most, in perchlorates, where our DFT code's match a calculation with all the electrons."}, "notes": ["Sites are numbered by element in the order of the structure's list, and are given only where an element's atoms differ by 0.05 e or more.", "A Bader charge is not an oxidation state: in a salt it's usually smaller, and in an alloy it also counts how the atoms share the space.", "Our own script averages the atoms' charges, and gives any maximum of the density on a bond between two like atoms of a non-metal or metalloid to those atoms.", "Electrons between the atoms, as in an electride, count as an atom's unless the density has a maximum there.", "The values leave out spin–orbit coupling."], "structure": {"cell": {"a": 4.557, "c": 10.076}, "sites": [["Ba", "2g", 0, 0.5, 0.2427], ["Pd", "1a", 0, 0, 0], ["Pt", "1c", 0.5, 0.5, 0.5], ["Pt", "1d", 0, 0, 0.5], ["Pt", "2g", 0, 0.5, 0.8689], ["As", "1b", 0.5, 0.5, 0], ["As", "2g", 0, 0.5, 0.6221]], "relaxed_in": "r²SCAN", "starting_structure": "a calculated one from the Alexandria database"}, "values": {"mean_charges_e": {"Ba": 1.32, "Pd": -0.17, "Pt": -0.59, "As": -0.03}, "charges_of_unlike_sites_e": {"Pt1": -0.52, "Pt2": -0.52, "Pt3": -0.67, "As1": -0.15, "As2": 0.02}, "mean_basin_volumes_Å3": {"Ba": 23.3, "Pd": 18.2, "Pt": 22.3, "As": 18.4}}, "ground_state": {"method": "r²SCAN", "program": "our DFT code", "energy_above_hull_meV_per_atom": 114, "magnetic_order": "none"}, "run_times": {"this_property": ["Our DFT code, r²SCAN single point with Bader charges (10 atoms, 432 k-points): 32 s on 4 vCPUs (AMD EPYC)."]}}